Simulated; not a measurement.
{"formula": "SiC", "space_group": "F-43m", "property": "a dopant's or impurity's charge states, levels and formation energy", "of": {"defect": "V on C's site"}, "series": ["Guests on C's site in SiC (F-43m)", "V on C's site in different crystals"], "results": {"r²SCAN": {"method": {"name": "r²SCAN supercell at one k-point, searched from several starting structures in PBEsol, corrected for its size, and set against HSE06's band edges, with the energies of the states that are stable or nearly so from a larger supercell of 144 atoms", "program": "VASP 6.6.1 for the supercells and the alignment of the band edges, and our DFT code for the host's permittivities, gap in HSE06 and competing phases, with our own scripts for the search, the relaxations and the size correction", "known_error": "As it's run here, against 45 measured levels of 3d metals on a site (19 in Si or Ge), this method was 0.21 eV off on average, or 17% of the gap (101% at worst), and mostly too high, where guessing mid-gap is 24% off. Any that it didn't find in the gap (8) count as at its edge. That missed our pass mark, since it often mistook the change from one guest to another. As it's run here, 30 levels of 3d metals were 0.19 eV from measured ones on average, or 22% of their mean depth, and mostly too high. Any that it didn't find in the gap (1) count as at its edge. The tests of the method as it's run here weren't blind: the calculation, and our rules for which values count, were refined after results on those cases had been seen, though nothing was fitted to them. With earlier builds and no larger supercell, a blind test passed our mark on 28 levels of Ti to Cu, nearly all in tetrahedral semiconductors, whose depths were 0.18 eV from measured ones on average (21% of the mean depth), though both in gaps of over 3.5 eV were 0.8 eV too high. Formation energies were checked only for 8 interstitial 3d metals in Si, and were 0.43 eV (16%) from measured ones on average, and mostly too low.", "formation_energies": "They are VASP's, all lowered by 0.11 eV, which is our DFT code's difference from it on single points at a charge of +2, each with its own elements. That is because VASP's PAW files here are lighter."}, "values": {"host_band_gap_in_HSE06_eV": 2.23, "stable_charges": [3, 2, 1, 0], "transition_levels": [{"charges": "+3/+2", "above_valence_band_eV": 0.84, "below_conduction_band_eV": 1.38}, {"charges": "+2/+1", "above_valence_band_eV": 1.33, "below_conduction_band_eV": 0.9}, {"charges": "+1/0", "above_valence_band_eV": 1.87, "below_conduction_band_eV": 0.36}], "formation_energy_with_fermi_level_at_valence_band_top_eV": {"+4": 4.06, "+3": 3.5, "+2": 4.34, "+1": 5.67, "0": 7.54, "-1": 10.15}, "formation_energy_with_fermi_level_in_mid_gap_eV": 6.57, "growth_for_these_energies": {"favours_the_defect": "most", "chemical_potentials_from_elements_at_0_K_eV": {"V": -1.01, "C": -0.4}, "in_equilibrium_with": ["solid VSi₂ from the Materials Project", "solid V₁₀Si₆C (structure by analogy)"]}, "unpaired_electrons": {"+3": 0, "+2": 1, "+1": 2, "0": 3}}, "bader_charges": {"method": "Bader's partition of r²SCAN's density in our DFT code, on VASP's structures and spins, in units of e. They are usually much smaller than formal charges.", "by_the_cell's_charge": {"+3": {"guest": 0.95, "atom_that_it_replaces": -2.89, "nearest_neighbours": [{"element": "Si", "count": 3, "mean_charge": 2.13, "in_the_perfect_crystal": 2.89}, {"element": "C", "count": 3, "mean_charge": -2.61, "in_the_perfect_crystal": -2.89}]}, "+2": {"guest": 0.84, "atom_that_it_replaces": -2.89, "nearest_neighbours": [{"element": "Si", "count": 3, "mean_charge": 2.08, "in_the_perfect_crystal": 2.89}, {"element": "C", "count": 3, "mean_charge": -2.69, "in_the_perfect_crystal": -2.89}]}, "+1": {"guest": 0.76, "atom_that_it_replaces": -2.89, "nearest_neighbours": [{"element": "Si", "count": 3, "mean_charge": 2.07, "in_the_perfect_crystal": 2.89}, {"element": "C", "count": 3, "mean_charge": -2.79, "in_the_perfect_crystal": -2.89}]}, "0": {"guest": 0.59, "atom_that_it_replaces": -2.89, "nearest_neighbours": [{"element": "Si", "count": 6, "mean_charge": 2.43, "in_the_perfect_crystal": 2.89}, {"element": "C", "count": 3, "mean_charge": -2.83, "in_the_perfect_crystal": -2.89}]}}}, "second_code": {"method": "Our DFT code repeated the stable states in r²SCAN as single points on VASP's structures and spins, with its own PAW files and its own energies of the elements. It then searched each for a lower electronic state, with the spin free and the atoms held. The structures, the band edges, any change in a larger supercell and any hydrogen-like estimate are taken from the first calculation, so those aren't checked.", "levels_above_valence_band": {"(+3/+2)": {"VASP_eV": 0.84, "dft_eV": 0.86, "difference_as_percent_of_the_gap": 1.0}, "(+2/+1)": {"VASP_eV": 1.33, "dft_eV": 1.35, "difference_as_percent_of_the_gap": 0.7}, "(+1/0)": {"VASP_eV": 1.87, "dft_eV": 1.88, "difference_as_percent_of_the_gap": 0.3}}, "formation_energy_from_the_elements_in_mid_gap": {"VASP_eV": 6.07, "dft_eV": 5.96, "difference_as_percent": -1.8}, "search_by_charge": {"+3": "It found no state more than 0.05 eV lower.", "+2": "It found no state more than 0.05 eV lower.", "+1": "It found no state more than 0.05 eV lower.", "0": "It found no state more than 0.05 eV lower."}}, "g0w0": {"method": "Our DFT code ran G₀W₀ from r²SCAN, without spin–orbit coupling, on the host's own cell, with a k-mesh of 6×6×6, and on the defect's closed shells, with the supercell's 72 sites and one k-point. A closed shell's quasiparticle gives the level with the atoms held, and our own code corrects that for the cell's size, taking its charge as a point. VASP's energy of the relaxation that follows is added where an electron leaves, and subtracted where one arrives. A level that takes several electrons at once is the mean of its steps. These levels weren't converged in the cell's size or checked against measurements, and a d or f level can depend strongly on the functional from which G₀W₀ starts.", "host's_gap_eV": 2.59, "levels": {"(+3/+2)": {"r²SCAN's_level_as_percent_of_HSE06's_gap": 38, "G₀W₀'s_level_above_its_valence_band_eV": 0.82, "as_percent_of_its_gap": 32, "steps": [{"from_charge": 3, "to_charge": 2, "G₀W₀'s_level_with_the_atoms_held_eV": 1.07, "r²SCAN's_relaxation_energy_eV": 0.25, "change_in_a_larger_supercell_eV": 0.01}]}}}}, "HSE06": {"method": {"name": "HSE06 supercell at one k-point, with the atoms relaxed from where r²SCAN left them after a search in PBEsol, and corrected for its size, with r²SCAN's changes of energy in a larger supercell of 144 atoms", "program": "Our DFT code, after the semilocal runs in VASP 6.6.1, with our own scripts for the search, the relaxations and the size correction", "known_error": "As it's run here, against 45 measured levels of 3d metals on a site (19 in Si or Ge), this method was 0.18 eV off on average, or 16% of the gap (101% at worst), where guessing mid-gap is 24% off. Any that it didn't find in the gap (7) count as at its edge. That missed our pass mark, since it often mistook the change from one guest to another. As it's run here, 30 levels of 3d metals were 0.18 eV from measured ones on average, or 21% of their mean depth. Any that it didn't find in the gap (5) count as at its edge. The tests of the method as it's run here weren't blind: the calculation, and our rules for which values count, were refined after results on those cases had been seen, though nothing was fitted to them."}, "values": {"host_band_gap_eV": 2.23, "stable_charges": [3, 2, 1, 0], "transition_levels": [{"charges": "+3/+2", "above_valence_band_eV": 0.66, "below_conduction_band_eV": 1.56}, {"charges": "+2/+1", "above_valence_band_eV": 1.25, "below_conduction_band_eV": 0.98}, {"charges": "+1/0", "above_valence_band_eV": 1.79, "below_conduction_band_eV": 0.43}], "capture_of_a_carrier": {"charge_before": 1, "captures": "hole", "zero_phonon_line_eV": 1.25, "relaxation_energy_eV": 0.45, "mean_phonon_energy_meV": 60, "huang_rhys_factor": 7.6, "classical_barrier_to_nonradiative_capture_eV": 0.35, "emission_peak_if_radiative_eV": 0.8, "emission_width_at_300_K_eV": 0.43}}}, "DD-RSH-CAM": {"method": {"name": "DD-RSH-CAM supercell at one k-point, with the atoms relaxed from where r²SCAN left them after a search in PBEsol, and corrected for its size, with r²SCAN's changes of energy in a larger supercell of 144 atoms", "program": "Our DFT code, after the semilocal runs in VASP 6.6.1, with our own scripts for the search, the relaxations and the size correction", "known_error": "As it's run here, against 42 measured levels of 3d metals on a site (19 in Si or Ge), this method was 0.23 eV off on average, or 19% of the gap (89% at worst), where guessing mid-gap is 24% off. Any that it didn't find in the gap (7) count as at its edge. That missed our pass mark, since it often mistook the change from one guest to another. It gave no value for 3 more. As it's run here, 27 levels of 3d metals were 0.44 eV from measured ones on average, or 51% of their mean depth. We count that as a miss. Any that it didn't find in the gap (7) count as at its edge. It gave no value for 3 more, which may be the harder ones. The tests of the method as it's run here weren't blind: the calculation, and our rules for which values count, were refined after results on those cases had been seen, though nothing was fitted to them."}, "values": {"host_band_gap_eV": 2.44, "stable_charges": [3, 2, 1, 0], "transition_levels": [{"charges": "+3/+2", "above_valence_band_eV": 0.74, "below_conduction_band_eV": 1.71}, {"charges": "+2/+1", "above_valence_band_eV": 1.4, "below_conduction_band_eV": 1.05}, {"charges": "+1/0", "above_valence_band_eV": 1.97, "below_conduction_band_eV": 0.47}], "capture_of_a_carrier": {"charge_before": 1, "captures": "hole", "zero_phonon_line_eV": 1.4, "relaxation_energy_eV": 0.45, "mean_phonon_energy_meV": 63, "huang_rhys_factor": 7.1, "classical_barrier_to_nonradiative_capture_eV": 0.5, "emission_peak_if_radiative_eV": 0.95, "emission_width_at_300_K_eV": 0.43}}}}, "agreement": "The functionals r²SCAN, HSE06 and DD-RSH-CAM agree that this defect can turn positive (a donor level), and that it is stable at a charge of +3, +2, +1 and 0. A level counts here however deep it is, and needn't dope the crystal. Of the levels that can be compared, (+3/+2) differs most: r²SCAN, HSE06 and DD-RSH-CAM put it 38%, 30% and 30% of the way up their gaps, and differ by 8% of the gap. These results aren't independent: the hybrids start from r²SCAN's structures and spins, or from each other's, and try no other charge, and r²SCAN takes HSE06's band edges.", "formation_energy_from_the_elements_in_mid_gap": {"about": "The guest comes from its element at 0 K, and any atom that it replaces returns to its own, so no compound limits their chemical potentials. The Fermi level is in the middle of HSE06's gap, and each method has its own lowest charge there. The elements have r²SCAN's structures and magnetic orders in each method, but for weak moments and moves worth under 0.05 eV, and any change that r²SCAN found in a larger supercell is added in each. Unless it's noted otherwise, the r²SCAN and rev-vdW-DF2 values are VASP's, shifted by our DFT code's difference from it on single points in r²SCAN. The HSE06 value comes from the same code and supercells as its levels, with no dispersion forces. The rev-vdW-DF2 value comes from single points in VASP on r²SCAN's structures and spins, at each charge within 0.5 eV of the lowest in r²SCAN. HSE06's and rev-vdW-DF2's formation energies haven't been checked against measurements. HSE06's value rests on elemental V, and a hybrid is poorly suited to a metal with partly filled d bands.", "r²SCAN": {"program": "VASP, shifted towards our DFT code", "charge": 2, "energy_eV": 5.96}, "HSE06": {"program": "our DFT code", "charge": 2, "energy_eV": 5.58, "by_charge_with_fermi_level_at_valence_band_top_eV": {"+3": 2.69, "+2": 3.35, "+1": 4.6, "0": 6.4}}, "rev-vdW-DF2": {"program": "VASP, shifted towards our DFT code", "charge": 2, "energy_eV": 5.9}, "agreement": {"on_the_sign": "they agree", "spread_eV": 0.38, "spread_as_percent_of_the_mean_size": 7}}, "explaining_quantities": {"about": "These are for the first supercell, and the charges that came out stable, except those whose energy is only an estimate. Each functional relaxes from the last one's structure, and stops once it's predicted to gain under 8 meV more (16 in r²SCAN, after its first step), so distances may be a few hundredths of an Å off its own minimum, or still the last one's. One k-point can split bonds that should be equal, by as much as 6% for a soft centre in a narrow gap, and so a splitting of that size doesn't show a real distortion. A guest's move off its site may be false too. Orbitals are Kohn–Sham ones at the supercell's one k-point, which misses the band edges, and count from that functional's own valence-band top with no correction for the cell's charge, so they aren't transition levels. The nearest atoms needn't all be bonded.", "host_band_edges_on_r²SCAN's_structure_with_the_mean_potentials_aligned": {"r²SCAN": {"valence_band_top_eV": 0.0, "conduction_band_bottom_eV": 1.72}, "HSE06": {"valence_band_top_eV": -0.49, "conduction_band_bottom_eV": 1.74}}, "host_static_permittivity_in_r²SCAN_principal_values": [9.9, 9.9, 9.9], "r²SCAN": {"moments_and_shares": "within VASP's atomic spheres", "nearest_atoms_of_the_replaced_atom_Å": {"Si": [1.89, 1.89, 1.89, 1.89]}, "by_charge": {"+3": {"nearest_atoms_Å": {"C": [2.01, 2.02, 2.02], "Si": [2.26, 2.26, 2.26]}, "guest_off_its_site_Å": 1.52, "largest_move_of_a_host_atom_Å": 0.27, "the_cell's_moment_μB": 0, "highest_filled_orbital": {"eV": -0.04, "percent_on_the_guest": 44}, "lowest_empty_orbital": {"eV": 1.36, "percent_on_the_guest": 68}}, "+2": {"nearest_atoms_Å": {"C": [2.03, 2.08, 2.09], "Si": [2.23, 2.23, 2.24]}, "guest_off_its_site_Å": 1.47, "largest_move_of_a_host_atom_Å": 0.3, "the_cell's_moment_μB": 1, "moment_on_the_guest_μB": 0.62, "highest_filled_orbital": {"eV": 0.97, "percent_on_the_guest": 67}, "lowest_empty_orbital": {"eV": 1.64, "percent_on_the_guest": 70}}, "+1": {"nearest_atoms_Å": {"C": [2.13, 2.17, 2.18], "Si": [2.23, 2.23, 2.23, 2.6, 2.61, 2.63]}, "guest_off_its_site_Å": 1.31, "largest_move_of_a_host_atom_Å": 0.38, "the_cell's_moment_μB": 2, "moment_on_the_guest_μB": 1.18, "highest_filled_orbital": {"eV": 1.04, "percent_on_the_guest": 69}, "lowest_empty_orbital": {"eV": 1.75, "percent_on_the_guest": 72}}, "0": {"nearest_atoms_Å": {"C": [2.17, 2.17, 2.18], "Si": [2.19, 2.19, 2.19, 2.59, 2.59, 2.61]}, "guest_off_its_site_Å": 1.31, "largest_move_of_a_host_atom_Å": 0.29, "the_cell's_moment_μB": 3, "moment_on_the_guest_μB": 1.62, "highest_filled_orbital": {"eV": 1.36, "percent_on_the_guest": 70}, "lowest_empty_orbital": {"eV": 2.07, "percent_on_the_guest": 36}}}}, "HSE06": {"moments_and_shares": "Hirshfeld's and Voronoi's, in our DFT code", "nearest_atoms_of_the_replaced_atom_Å": {"Si": [1.89, 1.89, 1.89, 1.89]}, "by_charge": {"+3": {"nearest_atoms_Å": {"C": [1.99, 2.0, 2.0], "Si": [2.27, 2.27, 2.27]}, "guest_off_its_site_Å": 1.55, "largest_move_of_a_host_atom_Å": 0.27, "the_cell's_moment_μB": 0, "highest_filled_orbital": {"eV": -0.08, "percent_on_the_guest": 27}, "lowest_empty_orbital": {"eV": 2.12, "percent_on_the_guest": 34}}, "+2": {"nearest_atoms_Å": {"C": [2.01, 2.06, 2.08], "Si": [2.24, 2.24, 2.25]}, "guest_off_its_site_Å": 1.49, "largest_move_of_a_host_atom_Å": 0.31, "the_cell's_moment_μB": 1, "moment_on_the_guest_μB": 0.67, "highest_filled_orbital": {"eV": 0.81, "percent_on_the_guest": 42}, "lowest_empty_orbital": {"eV": 2.43, "percent_on_the_guest": 30}}, "+1": {"nearest_atoms_Å": {"C": [2.12, 2.16, 2.17], "Si": [2.21, 2.21, 2.23, 2.6, 2.61, 2.63]}, "guest_off_its_site_Å": 1.3, "largest_move_of_a_host_atom_Å": 0.37, "the_cell's_moment_μB": 2, "moment_on_the_guest_μB": 1.27, "highest_filled_orbital": {"eV": 0.92, "percent_on_the_guest": 44}, "lowest_empty_orbital": {"eV": 2.54, "percent_on_the_guest": 36}}, "0": {"nearest_atoms_Å": {"C": [2.16, 2.17, 2.17], "Si": [2.2, 2.2, 2.2, 2.59, 2.59, 2.61]}, "guest_off_its_site_Å": 1.3, "largest_move_of_a_host_atom_Å": 0.3, "the_cell's_moment_μB": 3, "moment_on_the_guest_μB": 1.74, "highest_filled_orbital": {"eV": 1.35, "percent_on_the_guest": 46}, "lowest_empty_orbital": {"eV": 2.69, "percent_on_the_guest": 10}}}}, "DD-RSH-CAM": {"moments_and_shares": "Hirshfeld's and Voronoi's, in our DFT code", "nearest_atoms_of_the_replaced_atom_Å": {"Si": [1.89, 1.89, 1.89, 1.89]}, "by_charge": {"+3": {"nearest_atoms_Å": {"C": [2.0, 2.0, 2.0], "Si": [2.26, 2.26, 2.27]}, "guest_off_its_site_Å": 1.54, "largest_move_of_a_host_atom_Å": 0.27, "the_cell's_moment_μB": 0, "highest_filled_orbital": {"eV": -0.14, "percent_on_the_guest": 26}, "lowest_empty_orbital": {"eV": 2.47, "percent_on_the_guest": 30}}, "+2": {"nearest_atoms_Å": {"C": [2.01, 2.07, 2.08], "Si": [2.24, 2.24, 2.25]}, "guest_off_its_site_Å": 1.48, "largest_move_of_a_host_atom_Å": 0.31, "the_cell's_moment_μB": 1, "moment_on_the_guest_μB": 0.79, "highest_filled_orbital": {"eV": 0.56, "percent_on_the_guest": 38}, "lowest_empty_orbital": {"eV": 2.78, "percent_on_the_guest": 23}}, "+1": {"nearest_atoms_Å": {"C": [2.12, 2.16, 2.17], "Si": [2.22, 2.22, 2.24, 2.6, 2.61, 2.63]}, "guest_off_its_site_Å": 1.3, "largest_move_of_a_host_atom_Å": 0.38, "the_cell's_moment_μB": 2, "moment_on_the_guest_μB": 1.46, "highest_filled_orbital": {"eV": 0.76, "percent_on_the_guest": 40}, "lowest_empty_orbital": {"eV": 2.86, "percent_on_the_guest": 10}}, "0": {"nearest_atoms_Å": {"C": [2.16, 2.17, 2.17], "Si": [2.2, 2.21, 2.21, 2.6, 2.6, 2.61]}, "guest_off_its_site_Å": 1.29, "largest_move_of_a_host_atom_Å": 0.31, "the_cell's_moment_μB": 3, "moment_on_the_guest_μB": 1.91, "highest_filled_orbital": {"eV": 1.22, "percent_on_the_guest": 43}, "lowest_empty_orbital": {"eV": 2.98, "percent_on_the_guest": 7}}}}}, "structure": {"host": {"relaxed_in": "r²SCAN", "relaxed_by": "our DFT code", "cell": {"a": 4.357}, "sites": [["Si", "4a", 0, 0, 0], ["C", "4c", 0.25, 0.25, 0.25]], "starting_structure": "a measured one from the Crystallography Open Database"}, "defect_in_r²SCAN": {"supercell_vectors_Å": [[0.0, -4.357, 8.713], [8.713, 0.0, 4.357], [-4.357, 8.713, 0.0]], "the_16_nearest_atoms_from_the_guest_by_charge_Å": {"+3": [["C", -0.86, 1.29, 1.28], ["C", 1.28, 1.28, -0.88], ["C", 1.29, -0.87, 1.28], ["Si", 0.25, -2.23, 0.25], ["Si", 0.24, 0.24, -2.23], ["Si", -2.23, 0.24, 0.24], ["Si", 0.22, 0.22, 2.52], ["Si", 2.52, 0.22, 0.21], ["Si", 0.23, 2.52, 0.21], ["Si", -1.99, -1.98, -1.99], ["C", 1.34, -3.12, -0.9], ["C", -0.91, -3.12, 1.34], ["C", 1.35, -0.9, -3.12], ["C", -3.13, -0.9, 1.34], ["C", -0.9, 1.34, -3.13], ["C", -3.13, 1.34, -0.9]], "+2": [["C", -0.82, 1.31, 1.31], ["C", 1.37, 1.31, -0.85], ["C", 1.38, -0.86, 1.32], ["Si", 0.32, -2.19, 0.27], ["Si", 0.32, 0.25, -2.2], ["Si", -2.2, 0.26, 0.27], ["Si", 0.29, 0.21, 2.52], ["Si", 0.29, 2.52, 0.22], ["Si", 2.54, 0.21, 0.22], ["Si", -1.9, -1.93, -1.93], ["C", -3.08, 1.36, -0.88], ["C", -0.83, 1.35, -3.1], ["C", -3.09, -0.89, 1.37], ["C", -0.84, -3.11, 1.36], ["C", 1.4, -3.12, -0.88], ["C", 1.41, -0.89, -3.11]], "+1": [["C", -0.75, -1.41, -1.41], ["C", 1.47, -1.4, 0.78], ["C", 1.46, 0.79, -1.42], ["Si", -2.15, -0.41, -0.43], ["Si", 0.48, -0.35, 2.15], ["Si", 0.47, 2.15, -0.38], ["Si", 0.37, -2.55, -0.3], ["Si", 0.38, -0.31, -2.56], ["Si", 2.59, -0.3, -0.32], ["Si", -1.68, 1.76, 1.74], ["C", -2.98, -1.47, 0.8], ["C", -0.72, -1.45, 3.02], ["C", -3.0, 0.81, -1.48], ["C", -0.72, 3.04, -1.47], ["C", 1.53, 3.06, 0.79], ["C", 1.55, 0.82, 3.05]], "0": [["C", -0.78, -1.44, -1.43], ["C", 1.44, -1.43, 0.78], ["C", 1.43, 0.78, -1.45], ["Si", -2.11, -0.39, -0.4], ["Si", 0.4, 2.11, -0.41], ["Si", 0.41, -0.39, 2.12], ["Si", 2.55, -0.31, -0.33], ["Si", 0.31, -2.55, -0.31], ["Si", 0.32, -0.33, -2.56], ["Si", -1.7, 1.71, 1.7], ["C", -3.01, -1.48, 0.77], ["C", -0.76, -1.48, 3.03], ["C", -3.03, 0.78, -1.49], ["C", 1.49, 3.03, 0.76], ["C", 1.5, 0.78, 3.03], ["C", -0.77, 3.03, -1.49]]}}}, "notes": {"on all the methods": ["Charges from +5 to −3 were calculated, in a supercell of 72 atoms whose images lie 9.7 Å apart. There, at one mean-value k-point, away from Γ, VASP relaxed 104 defect structures with PBEsol, and then, with r²SCAN, the best at each charge that the defect held. A relaxation stops, often at its first step in the second functional, once it is predicted to gain under 4 meV more in the first or 8 meV in the second (16 after its first step), and that gain is counted. One that runs out of steps may have up to 50 meV left. The size correction (after Kumagai and Oba) uses a static permittivity of 9.9. Of the structures in PBEsol, 52 began from random distortions, at charges of +3, +2, +1, 0 and −1. Where PBEsol left other forms near the best there, the lowest few were relaxed in r²SCAN too. Last, three in PBEsol began from the best structure of a nearby charge. That stage found no clearly lower state that is counted. Its best at +5 was so far from stable in PBEsol that it was taken no further.", "Only the nearest neighbours are listed, so longer bonds may be left out.", "Every value leaves out spin–orbit coupling, which in r²SCAN hardly changes the host's gap.", "The host was relaxed with its symmetry kept. On a coarser k-mesh that both codes took, VASP's gap with the supercell's PAW files differs from our DFT code's in HSE06 by +0.004 eV (+0.2%), and in DD-RSH-CAM by +0.025 eV (+1.0%).", "DD-RSH-CAM's share of exact exchange comes from the electronic permittivity in r²SCAN, and wasn't made self-consistent. Fitted to the screening in the random-phase approximation on r²SCAN's bands, its inverse range is 1.45 Å⁻¹.", "The search can still miss a lower structure. In 91 settled defects of a random sample, twelve further random starting structures at each charge that they held lowered the least energy at some Fermi level by over 0.1 eV in 11, in r²SCAN's first supercell. The median of those falls was 0.4 eV (17% of the gap), and the largest 1.9 eV. Counting unstable charges too, 27 of 424 states fell by over 0.1 eV. This record's values include no such further random structures.", "To scale any error here, 0.1 eV is 4.5% of this crystal's gap in HSE06. The tests and other runs of ours that the methods' notes cite mostly used earlier builds of the programs."], "on r²SCAN": ["Aligned by the mean electrostatic potential, HSE06's valence-band top lies 0.49 eV below r²SCAN's, and its conduction-band bottom 0.01 eV above r²SCAN's, whose gap is 1.72 eV with the supercell's settings. Unless it is said below, a deep level stays put while those edges move, so its depth changes by that edge's shift.", "With r²SCAN, VASP also relaxed the states that are stable or nearly so in a larger supercell, of 144 atoms whose images lie 12.7 Å apart, and corrected them likewise. That changed their energies by −0.03 eV at +3, −0.02 eV at +2, −0.03 eV at +1 and −0.02 eV at 0. The results include those changes, while the structures and the relaxation that follows a capture are the first cell's. Any other charge takes the change of the nearest one that was repeated. Counting from the valence-band top, the first cell alone gave (+3/+2) at 0.83 eV; (+2/+1) at 1.35 eV; (+1/0) at 1.86 eV.", "No negative state was found to be stable in the gap (though the crossing (0/−1) lies only 0.38 eV inside the conduction band).", "At a charge of +1, with two unpaired electrons and 85% of the atoms' spin on one V, it has 3 C at 2.13 to 2.18 Å and 3 Si at 2.23 Å, where C had 4 Si at 1.89 Å (of which 1 Si is now 3.00 Å away), and lies 1.3 Å off the site. At a charge of 0, with three unpaired electrons and 84% of the atoms' spin on one V, it has 3 C at 2.18 Å and 6 Si at 2.19 to 2.61 Å, where C had 4 Si at 1.89 Å (of which 1 Si is now 2.95 Å away), and lies 1.3 Å off the site. At a charge of +2, with one unpaired electron and 79% of the atoms' spin on one V, it has 3 C at 2.03 to 2.09 Å and 3 Si at 2.23 Å, where C had 4 Si at 1.89 Å (of which 1 Si is now 3.33 Å away), and lies 1.5 Å off the site. At a charge of +3, it has 3 C at 2.01 Å and 3 Si at 2.26 Å, where C had 4 Si at 1.89 Å (of which 1 Si is now 3.44 Å away), and lies 1.5 Å off the site.", "At a charge of +1 the defect can capture a hole from the valence-band top, which frees 1.33 eV. Its luminescence isn't settled, since in one parabola the forces would account for under half of the relaxation within the cell (as where a bond forms or breaks, or more rarely where one k-point sets the two states' unlike orientations apart in energy). The atoms then move, by 1.9 amu^½ Å in mass-weighted distance. Any error in HSE06's gap passes into these energies. The two charges' structures weren't found in matching places and orientations, and copies that are alike in the crystal can differ in energy in this supercell at its one k-point. So the final state was relaxed again from its copy nearest the initial structure, and ended 0.07 eV higher.", "Where V has a partly filled d or f shell, its levels are less sure, since r²SCAN misplaces such a shell.", "With the Fermi level at the valence-band top, the formation energy is 13.39 eV at a charge of −2 and 17.06 eV at −3. By these runs those charges are never stable, and in a larger cell the defect may not keep them.", "The size correction reaches 3.3 eV in the first supercell, so the energy at a charge of +4 and +3 is less sure.", "The chemical potentials rest on energies at 0 K in r²SCAN, by our DFT code, of the elements, the host and any competing phases, each relaxed within its symmetry and searched for lower magnetic states in small cells. Those phases were picked from lists of known and predicted crystals by earlier calculations and learned potentials' estimates, so one may have been missed. Unmeasured cells that seem to be only the host with a little of the guest weren't counted.", "The potentials depend on a compound of which our lists have no measured structure. If it isn't really so stable, the defect would usually cost less."], "on HSE06": ["Our DFT code then relaxed the perfect cell and eight of the defect's structures in HSE06, on the same lattice. The perfect cell's atoms hardly moved. The valence-band top is the perfect cell's highest level, moved by HSE06's step from its k-point to the true top, and the gap of 2.2 eV is HSE06's by our DFT code.", "At each structure's end our DFT code searched for a lower electronic state, with the net spin free. The atoms were held in that search, so it can miss a state that is lower only once they have moved. For the states that count it found none more than 0.03 eV lower.", "With r²SCAN, VASP also relaxed the states that are stable or nearly so in a larger supercell, of 144 atoms whose images lie 12.7 Å apart, and corrected them likewise. That changed their energies by −0.03 eV at +3, −0.02 eV at +2, −0.03 eV at +1 and −0.02 eV at 0. HSE06 wasn't run in that cell, and its energies at those charges are given the same changes. Any other charge takes the change of the nearest one that was repeated.", "As the Fermi level rises through the gap, the defect's charge goes from +3 to +2, then +1, then 0. (+3/+2) lies 0.66 eV above the valence-band top and 1.56 eV below the conduction-band bottom. (+2/+1) lies 1.25 eV above the valence-band top and 0.98 eV below the conduction-band bottom. (+1/0) lies 1.79 eV above the valence-band top and 0.43 eV below the conduction-band bottom. No negative state was found to be stable in the gap (though the crossing (0/−1) lies only 0.35 eV inside the conduction band).", "Counting from the valence-band top, the study from r²SCAN's energies, in the same gap, has (+3/+2) at 0.84 eV; (+2/+1) at 1.33 eV; (+1/0) at 1.87 eV.", "At a charge of +1, with two unpaired electrons and 64% of the atoms' spin on one V, it has 3 C at 2.12 to 2.17 Å and 3 Si at 2.22 Å, where C had 4 Si at 1.89 Å (of which 1 Si is now 2.97 Å away), and lies 1.3 Å off the site. At a charge of +2, with one unpaired electron and 65% of the atoms' spin on one V, it has 3 C at 2.01 to 2.08 Å and 3 Si at 2.24 Å, where C had 4 Si at 1.89 Å (of which 1 Si is now 3.32 Å away), and lies 1.5 Å off the site. At a charge of 0, with three unpaired electrons and 58% of the atoms' spin on one V, it has 3 C at 2.17 Å and 6 Si at 2.20 to 2.61 Å, where C had 4 Si at 1.89 Å (of which 1 Si is now 2.90 Å away), and lies 1.3 Å off the site. At a charge of +3, it has 3 C at 2.00 Å and 3 Si at 2.27 Å, where C had 4 Si at 1.89 Å (of which 1 Si is now 3.46 Å away), and lies 1.5 Å off the site.", "The defect's own relaxation in HSE06 gained 0.02 eV at +4, 0.02 eV at +3, 0.02 eV at +2, 0.01 eV at +1, 0.02 eV at 0, 0.02 eV at −1, 0.03 eV at −2 and 0.02 eV at −3.", "At a charge of +1 the defect can capture a hole from the valence-band top, which frees 1.25 eV. The atoms then move, by 1.9 amu^½ Å in mass-weighted distance, and give 0.45 eV to phonons, so the emission peaks at 0.80 eV. Of that relaxation, 0.12 eV is the correction for the cell's size, mostly for the ions' polarisation beyond it. The motion and its forces are only those within the cell. By the forces that set off that motion, the phonons' mean energy is 60 meV, and so the Huang–Rhys factor is 7.6. That makes the band 0.39 eV wide at half its height in the cold, and 0.43 eV at 300 K. The two states' parabolas cross 0.35 eV up, which is the classical barrier to capture without light. Any error in HSE06's gap passes into these energies. The two charges' structures weren't found in matching places and orientations, and copies that are alike in the crystal can differ in energy in this supercell at its one k-point. So the final state was relaxed again from its copy nearest the initial structure, and ended 0.06 eV higher. The forces lead towards that copy, so the relaxation and distance above are to it. Stiff modes rule the phonons' mean energy, so the Huang–Rhys factor is a lower bound. This isn't the light of a transition within V's own d or f shells, which wasn't calculated. This hybrid's light, as it's calculated here, wasn't checked against measurement.", "Where V has a partly filled d or f shell, its levels are less sure, since its starting structures and spins come from semilocal functionals, and a hybrid too can misplace such a shell."], "on DD-RSH-CAM": ["Our DFT code then relaxed the perfect cell and eight of the defect's structures in DD-RSH-CAM, on the same lattice. The perfect cell's atoms hardly moved. The valence-band top is the perfect cell's highest level, moved by DD-RSH-CAM's step from its k-point to the true top, and the gap of 2.4 eV is DD-RSH-CAM's by our DFT code. DD-RSH-CAM's share of exact exchange falls from 100% at short range to 15% at long range, which is the inverse of the crystal's electronic permittivity, and is half way between at 0.3 Å.", "At each structure's end our DFT code searched for a lower electronic state, with the net spin free. The atoms were held in that search, so it can miss a state that is lower only once they have moved. At a charge of −3 it found a state 0.06 eV lower, with a net moment of 0.0 μB, which isn't counted, since a carrier is in a band or a wide orbital there, which gains too much by exchange with itself in so small a cell.", "With r²SCAN, VASP also relaxed the states that are stable or nearly so in a larger supercell, of 144 atoms whose images lie 12.7 Å apart, and corrected them likewise. That changed their energies by −0.03 eV at +3, −0.02 eV at +2, −0.03 eV at +1 and −0.02 eV at 0. DD-RSH-CAM wasn't run in that cell, and its energies at those charges are given the same changes. Any other charge takes the change of the nearest one that was repeated.", "As the Fermi level rises through the gap, the defect's charge goes from +3 to +2, then +1, then 0. (+3/+2) lies 0.74 eV above the valence-band top and 1.71 eV below the conduction-band bottom. (+2/+1) lies 1.40 eV above the valence-band top and 1.05 eV below the conduction-band bottom. (+1/0) lies 1.97 eV above the valence-band top and 0.47 eV below the conduction-band bottom. No negative state was found to be stable in the gap (though the crossing (0/−1) lies only 0.30 eV inside the conduction band).", "Counting from the valence-band top, the study from r²SCAN's energies, in HSE06's gap of 2.2 eV, has (+3/+2) at 0.84 eV; (+2/+1) at 1.33 eV; (+1/0) at 1.87 eV. That puts (+3/+2) 1.38 eV, (+2/+1) 0.90 eV and (+1/0) 0.36 eV below HSE06's conduction-band bottom.", "At a charge of +1, with two unpaired electrons and 71% of the atoms' spin on one V, it has 3 C at 2.12 to 2.17 Å and 3 Si at 2.23 Å, where C had 4 Si at 1.89 Å (of which 1 Si is now 2.97 Å away), and lies 1.3 Å off the site. At a charge of +2, with one unpaired electron and 71% of the atoms' spin on one V, it has 3 C at 2.01 to 2.08 Å and 3 Si at 2.25 Å, where C had 4 Si at 1.89 Å (of which 1 Si is now 3.33 Å away), and lies 1.5 Å off the site. At a charge of 0, with three unpaired electrons and 63% of the atoms' spin on one V, it has 3 C at 2.17 Å and 6 Si at 2.20 to 2.61 Å, where C had 4 Si at 1.89 Å (of which 1 Si is now 2.88 Å away), and lies 1.3 Å off the site. At a charge of +3, it has 3 C at 2.00 Å and 3 Si at 2.26 Å, where C had 4 Si at 1.89 Å (of which 1 Si is now 3.47 Å away), and lies 1.5 Å off the site.", "The defect's own relaxation in DD-RSH-CAM gained 0.02 eV at +4, 0.02 eV at +3, 0.02 eV at +2, 0.01 eV at +1, 0.04 eV at 0, 0.04 eV at −1, 0.04 eV at −2 and 0.02 eV at −3.", "At a charge of +1 the defect can capture a hole from the valence-band top, which frees 1.40 eV. The atoms then move, by 1.9 amu^½ Å in mass-weighted distance, and give 0.45 eV to phonons, so the emission peaks at 0.95 eV. Of that relaxation, 0.11 eV is the correction for the cell's size, mostly for the ions' polarisation beyond it. The motion and its forces are only those within the cell. By the forces that set off that motion, the phonons' mean energy is 63 meV, and so the Huang–Rhys factor is 7.1. That makes the band 0.39 eV wide at half its height in the cold, and 0.43 eV at 300 K. The two states' parabolas cross 0.50 eV up, which is the classical barrier to capture without light. Any error in DD-RSH-CAM's gap passes into these energies. The two charges' structures weren't found in matching places and orientations, and copies that are alike in the crystal can differ in energy in this supercell at its one k-point. So the final state was relaxed again from its copy nearest the initial structure, and ended 0.06 eV higher. The forces lead towards that copy, so the relaxation and distance above are to it. Stiff modes rule the phonons' mean energy, so the Huang–Rhys factor is a lower bound. This isn't the light of a transition within V's own d or f shells, which wasn't calculated. This hybrid's light, as it's calculated here, wasn't checked against measurement.", "Where V has a partly filled d or f shell, its levels are less sure, since its starting structures and spins come from semilocal functionals, and a hybrid too can misplace such a shell."]}, "run_times": ["HSE06 single point, with a search for lower states, in our DFT code (72 atoms): 85 s on 8 vCPUs (AMD EPYC).", "HSE06 relaxation, with a search for lower states, in our DFT code, 3 runs (72 atoms): 34 to 460 s each on 8 vCPUs (AMD EPYC).", "HSE06 band edges of the host in our DFT code (2 atoms): 5 s on 16 vCPUs (AMD EPYC).", "HSE06 relaxation, with a search for lower states, in our DFT code, 7 runs (72 atoms): 14 to 28 s each on one H200.", "DD-RSH-CAM single point, with a search for lower states, in our DFT code (72 atoms): 107 s on 8 vCPUs (AMD EPYC).", "DD-RSH-CAM relaxation, with a search for lower states, in our DFT code, 3 runs (72 atoms): 48 to 951 s each on 8 vCPUs (AMD EPYC, Intel Xeon).", "DD-RSH-CAM band edges of the host in our DFT code (2 atoms): 7 s on 16 vCPUs (AMD EPYC).", "DD-RSH-CAM relaxation, with a search for lower states, in our DFT code, 7 runs (72 atoms): 23 to 51 s each on one H200.", "HSE06 single point, with a search for lower states, in our DFT code (72 atoms): 15 s on one H200.", "DD-RSH-CAM single point, with a search for lower states, in our DFT code (72 atoms): 25 s on one H200.", "HSE06 single point of a reference in our DFT code, 2 runs (1 to 4 atoms): 11 to 16 s each on 8 vCPUs (AMD EPYC).", "r²SCAN single point, with a search for lower states, in our DFT code, 5 runs (72 atoms): 33 to 46 s each on 8 vCPUs (AMD EPYC).", "r²SCAN single point of a reference in our DFT code, 2 runs (1 to 4 atoms): 3 to 4 s each on 8 vCPUs (AMD EPYC).", "G₀W₀ of the host in our DFT code (2 atoms): 5 s on 16 vCPUs (AMD EPYC).", "G₀W₀ of a doped supercell in our DFT code (72 atoms): 40 s on 16 vCPUs (AMD EPYC)."]}